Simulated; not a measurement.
{"formula": "MgRuBi", "space_group": "P4/nmm", "property": "orbital make-up of the electronic states", "method": {"name": "r²SCAN, with Löwdin's projections of the states", "program": "our DFT code", "known_error": "In our tests on 61 crystals, our DFT code and VASP agreed within 0.05 eV on a centre and 1 point on a share nine times in ten, but another choice of orbitals often changes a share by 10 to 60% of itself, and typically moves a centre by 0.1 eV, or by 0.3 for an early metal's d and 0.7 for a metal's p."}, "notes": ["Our DFT code projects the states on free atoms' orbitals, made orthogonal by Löwdin's method, and our own script averages over energy, so counts and shares are approximate.", "A shell's centre is the mean energy of the middle 80% of its filled states, over all its element's atoms, and its marks are the means around their 10% and 90% points. Its count includes its share of the bonds, so a formally empty shell has one too.", "Energies are from the Fermi level, and states are counted down to −12 eV, or −17 for Bi 6s and Bi 6p. A shell may have gaps between its marks, so its centre is a mean and needn't be a level. Weight in a distant band can pull a mark far out, and the centre too.", "Densities of states are of both spins, and are converged to about 5%, except beside narrow peaks and in dips. Those at the Fermi level are averaged over about 0.1 eV, so beside a steep edge they take in its tail.", "The rest of the states lies in shells that aren't named, such as most elements' outer s, or in no orbital, as between the atoms. Most metals' empty p shells aren't projected on, so their neighbours' counts and shares take in part of that weight.", "These states are calculated without spin–orbit coupling, which would split Bi 6p."], "structure": {"origin_choice": 2, "cell": {"a": 4.449, "c": 6.304}, "sites": [["Mg", "2c", 0.25, 0.25, 0.2512], ["Ru", "2a", 0.75, 0.25, 0], ["Bi", "2c", 0.25, 0.25, 0.7358]], "relaxed_in": "r²SCAN", "starting_structure": "a calculated one from the Alexandria database"}, "values": {"filled_shells": {"Ru 4d": {"electrons_per_atom": 7.8, "centre_eV": -2.08, "lower_mark_eV": -4.2, "upper_mark_eV": -0.7}, "Bi 6s": {"electrons_per_atom": 1.8, "centre_eV": -11.64, "lower_mark_eV": -12.2, "upper_mark_eV": -7.7}, "Bi 6p": {"electrons_per_atom": 3.7, "centre_eV": -3.58, "lower_mark_eV": -5.4, "upper_mark_eV": -1.3}}, "states_at_the_fermi_level_per_eV_per_atom": 0.6, "mean_states_per_eV_per_atom_in_ranges_from_the_fermi_level": {"−1.5 to 0 eV": 0.84, "−0.3 to 0 eV": 0.6, "0 to 0.3 eV": 0.44, "0 to 1.5 eV": 0.52}, "shares_at_the_fermi_level_percent": {"Ru 4d": 48, "Bi 6p": 30, "Bi 6s": 2, "the rest": 20}, "states_at_the_fermi_level_per_eV_per_atom_of_its_element": {"Ru 4d": 0.87, "Bi 6s": 0.03, "Bi 6p": 0.54}}, "ground_state": {"method": "r²SCAN", "program": "our DFT code", "energy_above_hull_meV_per_atom": 80, "magnetic_order": "none"}, "notes_on_the_results": {"notes": ["Within 1.5 eV of the Fermi level the density of states, per eV and atom and averaged over about 0.1 eV, is highest (1.74) at −1.30 eV. It stays above half of that from −1.83 to −0.93 eV, which reaches beyond those 1.5 eV. Within 1.5 eV of the Fermi level it is lowest (0.30) at +0.50 eV."]}, "run_times": {"this_property": ["Our DFT code, r²SCAN single point with density of states (6 atoms, 384 k-points, 2,475-point k-mesh for the density of states): 29 s on 4 vCPUs (AMD EPYC)."]}}